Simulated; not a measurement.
{"formula": "Na2SeF6", "space_group": "P-31m", "property": "refractive index and optical absorption", "method": {"name": "r²SCAN by independent particles, moved to HSE06's gap, without excitons, local fields, phonons or spin–orbit coupling", "program": "dft", "known_error": "In our tests on 54 crystals with direct gaps over 1.2 eV, it missed the refractive index measured below the gap by 3% on average, while Abbe numbers were about a quarter too high, and absorption near the edge was often only half the measured."}, "notes": ["The onsets rest on HSE06's gap, which is too narrow in such halides, and leave out excitons, which lower a real edge and so take back part of that error. In our tests on five, that gap lay from 1.5 eV under the measured edge of absorption to 0.3 above it.", "The remaining notes are on the crystal's structure and ground state.", "The gap of a halide in r²SCAN is typically 25 to 35% too narrow, by our tests."], "caution": "Some of these results are doubtful; see the notes after them.", "values": {"refractive_index_at_long_wavelengths": 1.61, "electronic_permittivity": 2.58, "refractive_index_at_589_nm": 1.63, "refractive_index_at_589_nm_by_polarisation": {"across c": 1.64, "along c": 1.63}, "birefringence_at_long_wavelengths": 0.012, "birefringence_at_589_nm": 0.011, "abbe_number": 31, "onset_of_direct_absorption_at_1_per_μm_eV": 5.7, "onset_above_band_gap_eV": 0.0, "onset_of_direct_absorption_at_10_per_μm_eV": 5.97, "direct_absorption_at_589_nm_per_μm": 0, "efficiency_of_an_ideal_solar_cell_0.5_μm_thick_by_direct_absorption_percent": 0.0}, "structure": {"cell": {"a": 5.445, "c": 4.664}, "sites": [["Na", "2c", "1/3", "2/3", 0], ["Se", "1b", 0, 0, 0.5], ["F", "6k", 0.2952, 0, 0.2639]], "relaxed_in": "r²SCAN", "starting_structure": "a calculated one, made by putting other elements into a structure from the Materials Project or the Crystallography Open Database and relaxing it with the learned potential PET-OMat"}, "ground_state": {"method": "r²SCAN", "program": "dft", "energy_above_hull_meV_per_atom": 51, "magnetic_order": "none"}, "notes_on_the_results": {"notes": ["Every transition is moved up by 0.98 eV, which makes the least direct gap 5.69 eV, as in HSE06. That is also its band gap.", "The transition across r²SCAN's least direct gap, at A, is allowed: its Kane energy 2|p|²/m is 1.54 eV, as a mean over polarisations (0.00 across c and 4.6 along c).", "Some polarisation reaches 1 per μm at 5.69 eV, and at 5.98 eV all of them do, a spread of 0.28 eV. By axis, it is first reached at 5.98 eV across c and 5.69 eV along c.", "Up to 13 eV, the mean ε₂, smoothed by 0.1 eV, has peaks of 7.8 at 6.4 eV, 1.9 at 8.4 eV and 7.4 at 10.0 eV.", "Spin–orbit coupling, which is left out, narrows the band gap by 0.06 eV, and may move the onsets by as much.", "The remaining notes are on the crystal's structure and ground state.", "Another structure of this formula, one from OQMD in space group P4_2/mnm, lies 16 meV per atom below the crystal."]}, "run_times": {"this_property": ["HSE06 single point with band energies (9 atoms, 4×4×4 k-mesh, bands at 1 k-point): 7 s on 16 vCPUs (Intel Xeon).", "r²SCAN single point with independent-particle optics (9 atoms, 150 k-points, 65 bands, k·p interpolation between the k-points): 26 s on 4 vCPUs (Intel Xeon).", "r²SCAN single point with independent-particle optics (9 atoms, 150 k-points, 1 k-point for the optics, 18 empty bands): 11 s on 4 vCPUs (Intel Xeon).", "Together these used 4.3 vCPU-minutes."]}}